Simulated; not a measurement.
{"formula": "BaAuSnTe3", "space_group": "P2_1/m", "property": "relaxed structure and formation energy", "method": {"name": "r²SCAN+rVV10", "program": "dft"}, "notes": ["A learned potential took the relaxation's first steps, and DFT finished it. No distortion of lower symmetry was looked for, except any that an order of spins or orbitals brings, so the crystal may be unstable against one.", "The values with spin–orbit coupling rest on a further run, with no atom moved. All the others leave it out.", "The hull is built from a list of measured and predicted phases of these elements, in the same method. Most of those were relaxed by a learned potential and then loosely by DFT, which in a few left the potential's cell as it was.", "In our tests the cohesive energies of 22 transition metals missed by 0.4 eV per atom on average, and a compound carries its elements' errors in proportion.", "The states at the Fermi level are averaged over about 0.1 eV.", "A label such as Te1 counts that element's sites, in the structure's order.", "The formation energy is relative to bcc Ba, fcc Au, grey Sn and trigonal Te.", "Our list of phases has no other structure of this formula, so none was compared."], "structure": {"cell": {"a": 9.411, "b": 4.441, "c": 9.918, "beta": 105.3}, "sites": [["Ba", "2e", 0.1807, 0.25, 0.234], ["Au", "2e", 0.0866, 0.25, 0.541], ["Sn", "2e", 0.6608, 0.25, 0.1309], ["Te", "2e", 0.1147, 0.25, 0.8699], ["Te", "2e", 0.5529, 0.25, 0.8175], ["Te", "2e", 0.7495, 0.25, 0.4591]], "relaxed_in": "r²SCAN+rVV10", "before_relaxation": {"source": "a calculated one from the Alexandria database", "space_group": "P2_1/m", "cell": {"a": 9.438, "b": 4.528, "c": 9.893, "beta": 103}, "sites": [["Ba", "2e", 0.1685, 0.25, 0.2443], ["Au", "2e", 0.0749, 0.25, 0.5729], ["Sn", "2e", 0.6535, 0.25, 0.1329], ["Te", "2e", 0.1198, 0.25, 0.8751], ["Te", "2e", 0.5619, 0.25, 0.8186], ["Te", "2e", 0.7579, 0.25, 0.4595]]}}, "values": {"formation_energy_eV_per_atom": -0.755, "energy_above_hull_meV_per_atom": 78, "cohesive_energy_eV_per_atom": 3.59, "band_gap_eV": 0.0, "states_at_fermi_level_per_eV_per_atom": 0.35, "unenhanced_sommerfeld_coefficient_mJ_per_K2_per_mol_of_atoms": 0.83, "density_g_per_cm3": 6.94, "volume_Å3_per_atom": 33.31, "magnetic_order": "none", "formation_energy_with_spin_orbit_eV_per_atom": -0.748, "band_gap_with_spin_orbit_eV": 0.0, "states_at_fermi_level_with_spin_orbit_per_eV_per_atom": 0.36, "dimensions_of_bonding": 3, "is_polar": false, "nearest_neighbours_Å": {"Au–Te": 2.7, "Sn–Te": 3.0, "Ba–Au": 3.39}, "neighbours": {"Ba": "1 Au at 3.39 Å and 7 Te (4 at 3.49, 1 at 3.50 and 2 at 3.68 Å)", "Au": "4 Te (2 at 2.70, 1 at 3.06 and 1 at 3.20 Å), 2 Au at 2.75 Å and 1 Ba at 3.39 Å [AuTe₄, with angles of 94, 96, 110 and 123°]", "Sn": "6 Te at 3.00 to 3.14 Å [SnTe₆ octahedron, angles 81 to 96°]", "Te1": "2 Sn at 3.07 Å, 1 Au at 3.20 Å and 3 Ba (2 at 3.49 and 1 at 3.50 Å)", "Te2": "3 Sn (1 at 3.00 and 2 at 3.13 Å) and 2 Ba at 3.49 Å", "Te3": "3 Au (2 at 2.70 and 1 at 3.06 Å, the nearest two 110° apart), 1 Sn at 3.14 Å and 2 Ba at 3.68 Å"}, "lowest_mixture_of_other_formulas": [{"formula": "Ba2SnTe5", "space_group": "Pnma", "share_of_atoms": 0.667, "formation_energy_eV_per_atom": -1.176, "structure_is_from": "the Materials Project"}, {"formula": "AuSnTe", "space_group": "P2_13", "share_of_atoms": 0.25, "formation_energy_eV_per_atom": -0.196, "structure_is_by_analogy": true}, {"formula": "Au", "share_of_atoms": 0.083}], "energy_above_that_mixture_meV_per_atom": 78}, "notes_on_the_results": {"notes": ["Through its 7 Te, Ba shares faces with 2 Ba, edges with 2 Ba, 3 Au and 4 Sn, and corners with 3 Au and 6 Sn. Through its 4 Te, Au shares edges with 3 Ba, 2 Au and 2 Sn, and corners with 3 Ba, 2 Au (Au–Te–Au 110°) and 1 Sn. Through its 6 Te, Sn shares edges with 4 Ba, 2 Au and 4 Sn, and corners with 6 Ba and 1 Au.", "No lower state came from starting with parallel spins."], "on_the_method": {"known_error": "On compounds with a large volume per atom in our tests, it missed measured formation enthalpies by 0.06 eV per atom and volumes by 1.7% on average. Its competing phases and elements may have used any of our builds. Put on one zero, their energies agreed within 0.13 meV per atom in nine of ten, but about one magnetic run in fifty ended in another state."}}, "run_times": {"relaxation_and_ground_state": ["The learned potential PET-MAD, first guess at the structure, which DFT may not use (12 atoms): 15 s on 4 vCPUs (AMD EPYC).", "r²SCAN+rVV10 single point (12 atoms, 30 k-points, spin-polarised): 26 s on 4 vCPUs (AMD EPYC).", "r²SCAN+rVV10 single point, 4 runs (12 atoms): from 7 s (80 k-points, light settings) to 13 s (80 k-points, spin-polarised, light settings) on 16 vCPUs (AMD EPYC), summing to 43 s.", "r²SCAN+rVV10 relaxation (12 atoms, 90 k-points, 9 steps): 25 s on 16 vCPUs (AMD EPYC).", "r²SCAN+rVV10 single point with band energies (12 atoms, 120 k-points, bands at 184 k-points): 32 s on 16 vCPUs (AMD EPYC).", "r²SCAN+rVV10 single point with density of states (12 atoms, 48 k-points, 384-point k-mesh for the density of states): 13 s on 16 vCPUs (AMD EPYC).", "r²SCAN+rVV10+SOC single point with density of states (12 atoms, 48 k-points, 384-point k-mesh for the density of states): 68 s on 16 vCPUs (AMD EPYC).", "Together these used 51 vCPU-minutes."]}}